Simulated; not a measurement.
{"formula": "Lu3IrO7", "space_group": "P2_1/m", "property": "dielectric response", "method": {"name": "r²SCAN finite displacements for the vibrations and the Born charges, by forces and Berry phases, and HSE06 perturbation theory for the electronic permittivity, at 0 K, in its magnetic order", "program": "dft", "known_error": "In our tests of this method on magnetic insulators in which HSE06 gave a value, most of them with a U, the electronic permittivity was typically 5% from the measured one (12 crystals, whose mean errors reached 10%), and the static one typically 7% (15, many measured at room temperature, whose mean errors reached 21%), but no tested crystal had a moment on a 4d or 5d metal."}, "notes": ["Perturbation theory here doesn't take r²SCAN with spin, so the electronic permittivity is HSE06's, on the same structure.", "The indices and the reflectance, at normal incidence, hold well below the gap and above the vibrations, and the polarisability is by Clausius and Mossotti's relation. A single permittivity is a mean over directions, and the single index and the reflectance follow from the mean electronic permittivity. The principal indices are listed lowest first, and the birefringence is their spread.", "Tensors have x along a and y in the plane of a and b, and a Born tensor is that of the atom at its site's listed position, with a row for each direction of the field. An element's sites are numbered in the structure's order.", "The listed frequencies are harmonic, at Γ and transverse, with each degenerate set given once, and a negative one is imaginary. Stability away from Γ wasn't calculated.", "The values leave out spin–orbit coupling.", "The remaining notes are on the crystal's structure and ground state.", "The magnetic orders were compared without spin–orbit coupling, which is strong on Ir, and can change which is lowest.", "r²SCAN can choose the wrong magnetic order, or give one to a crystal that really has none."], "caution": "Some of these results are doubtful; see the notes after them.", "values": {"static_permittivity": null, "electronic_permittivity": 5.2, "ionic_permittivity": null, "refractive_index": 2.28, "principal_refractive_indices": [2.203, 2.283, 2.349], "birefringence": 0.146, "reflectance_below_the_gap": 0.152, "electronic_polarisability_Å3_per_formula_unit": 18.7, "static_permittivity_tensor": null, "electronic_permittivity_tensor": [[5.47, 0, 0.17], [0, 5.21, 0], [0.17, 0, 4.9]], "born_charges_e": [{"site": "Lu1", "mean": 4.01, "tensor": [[3.82, -0.19, 0.84], [0.13, 4.28, 0.23], [0.63, -0.14, 3.95]]}, {"site": "Lu2", "mean": 4.27, "tensor": [[5.27, 0, -0.7], [0, 3.75, 0], [0.03, 0, 3.79]]}, {"site": "Lu3", "mean": 4.0, "tensor": [[4.22, 0, -0.29], [0, 3.68, 0], [-0.71, 0, 4.08]]}, {"site": "Ir", "mean": 5.48, "tensor": [[6.6, 0.08, 0.59], [0.65, 4.76, -2.13], [0.61, -0.19, 5.08]]}, {"site": "O1", "mean": -2.73, "tensor": [[-2.86, 0, -0.33], [0, -2.43, 0], [-0.02, 0, -2.9]]}, {"site": "O2", "mean": -2.13, "tensor": [[-1.65, 0, 0.13], [0, -3.96, 0], [0, 0, -0.77]]}, {"site": "O3", "mean": -2.77, "tensor": [[-2.88, 0, 0.02], [0, -2.46, 0], [-0.35, 0, -2.97]]}, {"site": "O4", "mean": -2.69, "tensor": [[-4.42, 0.09, -0.37], [0.65, -2.15, -0.07], [-0.25, -0.08, -1.5]]}, {"site": "O5", "mean": -2.38, "tensor": [[-1.84, -0.08, 0.23], [-0.07, -1.66, 0.22], [0.16, 0.26, -3.63]]}], "infrared_active_frequencies_cm-1": [-58, -46, 74, 90, 93, 99, 110, 136, 139, 146, 152, 167, 171, 185, 206, 224, 279, 280, 293, 308, 329, 350, 364, 384, 389, 413, 437, 448, 490, 526, 534, 565, 608, 622, 661, 737], "permittivity_that_each_adds": null, "other_optical_frequencies_cm-1": [96, 114, 116, 125, 141, 168, 169, 176, 235, 320, 321, 343, 343, 370, 384, 392, 418, 434, 463, 495, 512, 561, 625, 663, 717, 781, 812], "highest_polar_longitudinal_frequency_cm-1": 788}, "structure": {"cell": {"a": 6.183, "b": 7.213, "c": 6.373, "beta": 109.15}, "sites": [["Lu", "2a", 0, 0, 0], ["Lu", "2e", 0.0655, 0.25, 0.5127], ["Lu", "2e", 0.5134, 0.25, 0.0568], ["Ir", "2d", 0.5, 0, 0.5], ["O", "2e", 0.146, 0.25, 0.872], ["O", "2e", 0.4047, 0.25, 0.3895], ["O", "2e", 0.8931, 0.25, 0.16], ["O", "4f", 0.1861, 0.539, 0.4603], ["O", "4f", 0.4164, 0.5346, 0.1698]], "relaxed_in": "r²SCAN", "starting_structure": "a guess, made by putting other elements into another crystal's structure, and relaxing or resizing it with learned potentials"}, "ground_state": {"method": "r²SCAN", "program": "dft", "energy_above_hull_meV_per_atom": 33, "magnetic_order": "antiferromagnetic"}, "notes_on_the_results": {"notes": ["The static permittivity is too unsure to count as a result. A vibration at Γ is imaginary, at 58i cm⁻¹, so in r²SCAN the crystal would distort, unless zero-point motion or heat holds it. The ions' response holds only at a minimum. Moving the atoms along the vibration at 58i cm⁻¹ would lower the space group to P2_1. From the electrons and the real vibrations alone, the static permittivity would be 16.5 along b, and from 17.8 to 25.7 in the plane of a and c, with a mean of 20.0. That leaves out a polar vibration that came out imaginary or at zero, so a real crystal's value may be far higher for a field along that vibration's dipole.", "The lowest optical vibration's kinetic energy is 91% Lu, and the highest one's 100% O.", "By site, the lowest vibration's kinetic energy is 91% Lu1.", "Where the gap without exact exchange is narrow or closed, as it is here, HSE06's electronic permittivity can be far off.", "Whether it has a gap depends on its magnetic state, since it is a metal in at least one other that was tried.", "The structure's symmetry forbids piezoelectricity.", "For comparison, the crystal was relaxed again and calculated wholly in PBEsol, with a U of 2.5 eV on Ir. Its volume there is 1.2% smaller. Its gap on the k-mesh is then 0.57 eV. That gives a mean electronic permittivity of 7.94 and no firm static one, with the lowest vibration at 61i cm⁻¹. That relaxation, and any run in PBEsol with phonons or Berry phases, count in this record's times, but not in its values.", "The remaining notes are on the crystal's structure and ground state.", "The crystal's relaxation began in space group Cmcm with 22 atoms in the primitive cell, and didn't keep that symmetry.", "The pattern of the opposed spins is in doubt, since the order that was lowest in rougher runs seems to lack a change of structure by which the ground state gained.", "Against the structure on which the magnetic orders were first compared, the lowest one's relaxation strains the crystal by up to 1.9% and shifts atoms by up to 0.16 Å.", "The ground state's band edges weren't searched for again with spin–orbit coupling, so its gap with that may be too wide.", "Without a U, the gap in r²SCAN of a compound with moments on an open d shell can be several times too narrow.", "By the formula's charges, its Ir has four 5d electrons, and in an octahedron spin–orbit coupling usually leaves such an ion with no moment (J = 0). So the real crystal may well have no moments on Ir, and no order of them. In our tests K₂OsBr₆ and Ba₂YIrO₆ kept their moments even with the coupling, though both are really non-magnetic (Warzanowski et al., doi:10.1103/PhysRevB.108.125120, 2023; and Hammerath et al., arXiv:1707.06027, 2017)."]}, "run_times": {"this_property": ["r²SCAN finite-difference Γ-point phonons with their ground state (44 atoms, 72 k-points, spin-polarised): 3.8 h on 16 vCPUs (AMD EPYC).", "r²SCAN single point with Berry-phase polarisation, 39 runs (44 atoms, 120 k-points, spin-polarised): 12 to 35 min each on 16 vCPUs (AMD EPYC), summing to 18 h.", "HSE06 single point (44 atoms, 16 k-points, spin-polarised): 3.5 min on 16 vCPUs (AMD EPYC).", "HSE06 DFPT permittivity and Born charges with their ground state (44 atoms, 16 k-points, spin-polarised): 2.8 h on 32 vCPUs (AMD EPYC).", "PBEsol+U single point, 4 runs (44 atoms, spin-polarised): from 20 s (24 k-points) to 73 s (96 k-points) on 16 vCPUs (AMD EPYC), summing to 2.6 min.", "PBEsol+U search for the lowest filling of the orbitals (44 atoms, 4 k-points, spin-polarised, light settings): 57 s on 4 vCPUs (AMD EPYC).", "PBEsol+U relaxation (44 atoms, 36 k-points, spin-polarised, 9 steps): 74 s on 16 vCPUs (AMD EPYC).", "PBEsol+U single point with band energies, 3 runs (44 atoms, 72 k-points, spin-polarised): from 64 s (bands at 26 k-points) to 2.0 min (bands at 107 k-points) on 16 vCPUs (AMD EPYC), summing to 4.3 min.", "PBEsol+U DFPT Γ-point phonons, permittivity and Born charges with their ground state (44 atoms, 72 k-points, further k-points of its own for the field's response, spin-polarised): 33 min on 16 vCPUs (AMD EPYC).", "Together these used 442 vCPU-hours."]}}